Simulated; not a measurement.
{"material": "amorphous SiO₂/largely crystalline HfO₂ with an oxide layer of 75% P and 25% La", "family": "dipole layers between amorphous silica and largely crystalline hafnia", "design": {"dopant": "La", "codopant": "P", "share": 75}, "added_cations_1e14_per_cm2": {"La": 1.81, "P": 5.44}, "method": "Learned potentials made this structure. NEP89 quenched the two films, and PET-MAD relaxed them, and then, with every mass set to 25 u, melted the middle of the stack at 5000 K, held it at 3200 K for 4.5 ps, cooled it to 1400 K in 9 ps and then to 100 K, and relaxed it. r²SCAN at 500 eV (PAW, Γ point, dipole correction) then relaxed it for up to 12 steps, towards 0.12 eV/Å. Atoms tagged 0 stayed where the potentials put them, and those tagged 2 moved as one body. The undoped stacks' and crystalline oxides' values were calculated beforehand in the DFT code, with the same PAW files. A threshold shift is the vacuum step of a blank, which is the same stack with a layer of HfO₂, less this stack's. In trials with P alone, no chain of bonds joined the silica to the hafnia in 3 of 16 cells. The shift of such a cell is that of two separate faces with the oxide between them, and not of a bonded gate stack.", "check_against_measurements": "This method missed its check: for six elements, differences between mean shifts were 0.32 V off, where 0.25 was allowed and predicting no change gives 0.44. That supports a large change's direction, and not its size. The other quantities are unchecked. No measured shift was compared for P.", "limits": "There is no silicon channel, gate metal or fixed charge, and the layer was put at the interface by hand. The potentials have no explicit long-range electrostatics. PET-MAD's energies favour large dipoles more than r²SCAN's do, so it probably exaggerates differences between layers. The slab's free faces can set its gap. The melt's height is fixed by an assumed volume for each oxide, which the added thickness mostly repeats.", "note": "This is one small glass. Its step scatters from glass to glass by 0.6 to 1.2 V, depending on the layer, so only the mean of many is a prediction. A state's shares are as the DFT code divides it among the atoms, and another division would give other shares.", "zero_of_the_shifts": "The blank only adds HfO₂ to HfO₂, which should shift nothing, yet its vacuum step lies 0.26 ± 0.05 V from that of the stack with no layer, for an unknown cause. So the zero of these shifts is unsure by about that much, and those from the blank were mostly more negative than the measured ones.", "threshold_shift_of_all_cells_V": {"mean": -0.51, "standard_error": 0.103, "cells": 127, "mean_from_the_stack_with_no_layer": -0.246}, "r2SCAN": {"vacuum_step_hafnia_less_silica_eV": -1.617, "slab_gap_eV": 4.019, "highest_filled_state_shares": {"O": 0.95, "Si": 0.0, "Hf": 0.01, "P": 0.02, "La": 0.01}, "lowest_empty_state_shares": {"O": 0.4, "Si": 0.0, "Hf": 0.6, "P": 0.0, "La": 0.0}, "threshold_shift_V": 0.322, "largest_force_left_eV_per_angstrom": 0.089, "dopants": {"La": {"effective_coordination_number": 5.14, "oxygen_bond_angstrom": 2.411, "share_of_its_oxygens_on_Si": 0.33, "share_of_its_oxygens_on_Hf": 0.08}, "P": {"effective_coordination_number": 3.86, "oxygen_bond_angstrom": 1.537, "share_of_its_oxygens_on_Si": 0.14, "share_of_its_oxygens_on_Hf": 0.45}}, "Si_O_Si_bridges": 45, "oxygens_on_one_Si": 6, "O_O_bonds": 0}, "structure_from_the_learned_potentials": {"cell_angstrom": [10.5, 10.5, 30.0], "elements": "O O Si O O O O Si O O O Si O O O Si O Si Si O O O O O O O Si O Si Si O O O Si O O Si O Si O Si O O O O Si O O Si O Si O O O O Si O O Si O O Si Si O O Si Si O Si Si O O O O Hf O O O O O O O O O Hf Hf O Hf Hf O O Hf O Hf O O O Hf O Hf Hf O O O O O O Hf Hf O O O Hf Hf O O Hf O Hf O O Hf O O O Hf O O O O Hf Hf O Hf O O O Hf O O O O Hf Hf O P P O O O O O O O P P O La O O O O La O O P P O O O", "tags": "10001001100001100100101100100110101011111001100111110011100001001111001122121112221222121112211211212121222122111212121122221221111222112111212111111111111111111111111111", "positions_angstrom": [[6.394, 9.032, 9.868], [10.329, 9.98, 5.399], [3.38, 1.358, 6.102], [6.757, 5.049, 8.295], [0.626, 9.452, 9.984], [6.169, 8.656, 5.598], [4.841, 9.188, 7.781], [3.617, 8.94, 11.659], [4.218, 7.497, 12.061], [3.032, 5.545, 5.173], [8.821, 7.913, 5.474], [7.364, 7.682, 6.142], [7.902, 3.769, 6.326], [8.338, 7.508, 10.328], [3.508, 1.83, 10.486], [0.332, 0.782, 6.217], [10.494, 8.426, 7.507], [4.297, 2.029, 9.076], [10.331, 9.633, 8.596], [9.469, 2.91, 8.323], [9.154, 5.25, 9.583], [4.723, 3.605, 8.923], [5.405, 5.975, 10.32], [5.447, 0.861, 9.218], [10.488, 4.592, 6.618], [1.016, 7.548, 5.208], [9.981, 3.856, 9.57], [3.54, 8.05, 5.836], [9.413, 3.357, 6.762], [5.375, 6.325, 11.941], [9.839, 3.313, 11.13], [0.295, 0.471, 7.82], [10.003, 4.044, 16.817], [10.304, 8.426, 5.877], [6.59, 6.898, 12.801], [1.853, 0.997, 5.781], [0.63, 8.491, 11.277], [5.229, 4.774, 12.56], [3.959, 1.501, 12.032], [7.672, 3.522, 12.91], [10.044, 3.266, 15.437], [9.912, 2.078, 5.895], [6.963, 6.157, 5.838], [6.674, 3.718, 10.603], [0.957, 4.401, 9.091], [3.625, 4.202, 5.94], [1.872, 6.428, 7.339], [2.014, 8.838, 12.034], [7.741, 8.484, 9.195], [3.824, 9.28, 10.094], [5.852, 4.613, 9.537], [9.929, 8.698, 12.388], [3.558, 1.579, 7.709], [3.666, 2.724, 5.25], [5.431, 2.136, 12.343], [5.114, 9.765, 9.237], [4.074, 10.342, 12.385], [4.324, 0.111, 5.635], [2.386, 6.914, 5.855], [5.187, 4.408, 6.307], [7.48, 7.823, 7.741], [9.354, 6.345, 10.745], [4.714, 9.126, 6.179], [2.556, 3.998, 7.163], [0.37, 6.977, 10.787], [9.186, 4.004, 12.513], [6.225, 3.528, 12.161], [8.174, 9.016, 14.178], [6.7, 4.818, 6.684], [1.29, 4.928, 7.575], [9.126, 5.604, 12.171], [8.762, 9.724, 8.984], [6.454, 5.76, 24.762], [1.204, 8.514, 23.002], [2.649, 3.349, 19.231], [1.196, 5.786, 22.81], [0.119, 8.835, 14.811], [4.688, 3.948, 19.371], [7.367, 7.052, 19.22], [4.708, 8.516, 22.99], [4.707, 0.541, 22.805], [6.455, 0.51, 24.758], [4.74, 9.647, 19.096], [2.952, 5.762, 24.756], [9.957, 9.634, 23.299], [8.203, 1.797, 24.395], [2.834, 4.534, 21.081], [8.203, 7.046, 24.392], [1.401, 0.697, 20.723], [0.769, 2.47, 20.265], [2.814, 1.009, 16.262], [4.704, 1.799, 24.389], [4.703, 3.265, 22.999], [6.545, 9.92, 18.111], [6.307, 2.048, 21.196], [9.954, 8.199, 24.827], [3.119, 7.031, 20.697], [8.034, 0.573, 20.735], [6.452, 8.201, 24.814], [4.563, 5.574, 20.627], [4.704, 7.051, 24.383], [8.247, 9.721, 19.105], [6.452, 2.951, 24.823], [9.299, 1.538, 17.722], [1.2, 3.262, 22.999], [9.951, 5.757, 24.762], [8.21, 8.511, 23.002], [10.162, 8.76, 19.246], [9.949, 4.381, 23.292], [9.951, 2.949, 24.82], [6.492, 4.875, 21.062], [10.002, 4.768, 21.186], [8.352, 5.846, 20.656], [2.951, 4.382, 23.292], [9.977, 10.147, 21.022], [2.958, 8.2, 24.813], [2.989, 8.553, 19.326], [9.958, 0.508, 24.771], [9.984, 3.29, 18.804], [1.229, 7.438, 19.166], [2.952, 2.95, 24.819], [2.957, 9.633, 23.288], [8.21, 0.535, 22.814], [4.705, 5.786, 22.806], [9.782, 7.294, 20.611], [1.202, 1.797, 24.391], [2.959, 0.509, 24.756], [2.912, 8.889, 14.896], [3.22, 1.662, 20.169], [6.462, 9.828, 21.22], [6.708, 3.186, 19.486], [6.454, 4.382, 23.293], [8.201, 3.258, 22.999], [1.201, 7.048, 24.391], [8.58, 2.308, 20.035], [6.233, 1.143, 19.06], [8.202, 5.785, 22.81], [1.147, 6.008, 20.61], [3.048, 3.413, 17.101], [3.033, 9.821, 21.157], [1.2, 0.539, 22.81], [1.346, 9.919, 19.166], [6.461, 9.634, 23.288], [4.892, 0.583, 20.677], [1.295, 2.13, 17.985], [9.534, 9.42, 13.735], [8.097, 1.79, 16.813], [1.123, 4.714, 19.063], [9.998, 0.339, 13.623], [10.033, 3.807, 13.892], [8.718, 2.238, 15.439], [1.062, 2.501, 15.483], [2.826, 1.988, 13.017], [7.191, 2.858, 17.409], [6.314, 6.789, 18.113], [10.482, 7.649, 15.903], [3.099, 8.294, 17.323], [1.919, 0.336, 14.179], [6.296, 8.097, 17.21], [10.089, 8.34, 17.208], [4.041, 6.748, 15.54], [1.436, 7.067, 15.905], [6.991, 6.974, 14.968], [9.425, 6.709, 15.424], [4.975, 6.7, 18.908], [2.116, 2.274, 16.683], [3.008, 7.756, 15.891], [7.298, 0.482, 16.557], [8.336, 4.552, 19.154], [6.595, 5.692, 17.133]]}, "structure_after_r2SCAN": {"cell_angstrom": [10.5, 10.5, 30.0], "elements": "O O Si O O O O Si O O O Si O O O Si O Si Si O O O O O O O Si O Si Si O O O Si O O Si O Si O Si O O O O Si O O Si O Si O O O O Si O O Si O O Si Si O O Si Si O Si Si O O O O Hf O O O O O O O O O Hf Hf O Hf Hf O O Hf O Hf O O O Hf O Hf Hf O O O O O O Hf Hf O O O Hf Hf O O Hf O Hf O O Hf O O O Hf O O O O Hf Hf O Hf O O O Hf O O O O Hf Hf O P P O O O O O O O P P O La O O O O La O O P P O O O", "tags": "10001001100001100100101100100110101011111001100111110011100001001111001122121112221222121112211211212121222122111212121122221221111222112111212111111111111111111111111111", "positions_angstrom": [[6.392, 9.048, 9.865], [10.329, 9.98, 5.399], [3.38, 1.358, 6.102], [6.757, 5.049, 8.295], [0.661, 9.468, 9.955], [6.169, 8.656, 5.598], [4.841, 9.188, 7.781], [3.62, 8.954, 11.65], [4.195, 7.498, 12.038], [3.032, 5.545, 5.173], [8.821, 7.913, 5.474], [7.364, 7.682, 6.142], [7.902, 3.769, 6.326], [8.33, 7.521, 10.293], [3.523, 1.834, 10.469], [0.332, 0.782, 6.217], [10.494, 8.426, 7.507], [4.308, 2.03, 9.064], [10.331, 9.633, 8.596], [9.469, 2.91, 8.323], [9.186, 5.28, 9.52], [4.723, 3.605, 8.923], [5.355, 5.971, 10.293], [5.459, 0.866, 9.203], [10.488, 4.592, 6.618], [1.016, 7.548, 5.208], [9.991, 3.873, 9.541], [3.54, 8.05, 5.836], [9.413, 3.357, 6.762], [5.364, 6.346, 11.903], [9.841, 3.331, 11.088], [0.295, 0.471, 7.82], [10.248, 4.178, 16.661], [10.304, 8.426, 5.877], [6.609, 6.963, 12.679], [1.853, 0.997, 5.781], [0.64, 8.514, 11.246], [5.281, 4.804, 12.562], [4.001, 1.525, 12.007], [7.721, 3.549, 12.897], [10.281, 3.411, 15.276], [9.912, 2.078, 5.895], [6.963, 6.157, 5.838], [6.697, 3.751, 10.593], [0.978, 4.398, 9.088], [3.625, 4.202, 5.94], [1.872, 6.428, 7.339], [2.015, 8.856, 12.018], [7.734, 8.509, 9.181], [3.818, 9.293, 10.083], [5.845, 4.619, 9.529], [9.905, 8.802, 12.287], [3.558, 1.579, 7.709], [3.666, 2.724, 5.25], [5.476, 2.157, 12.313], [5.112, 9.773, 9.232], [4.098, 10.364, 12.354], [4.324, 0.111, 5.635], [2.386, 6.914, 5.855], [5.187, 4.408, 6.307], [7.48, 7.823, 7.741], [9.357, 6.372, 10.687], [4.714, 9.126, 6.179], [2.556, 3.998, 7.163], [0.371, 6.999, 10.766], [9.216, 4.051, 12.45], [6.266, 3.554, 12.152], [8.275, 9.024, 14.187], [6.7, 4.818, 6.684], [1.29, 4.928, 7.575], [9.084, 5.64, 12.104], [8.763, 9.742, 8.975], [6.744, 5.889, 24.546], [1.494, 8.643, 22.786], [2.93, 3.473, 19.012], [1.485, 5.916, 22.594], [0.273, 8.812, 14.633], [4.965, 4.08, 19.162], [7.626, 7.178, 19.037], [4.997, 8.645, 22.774], [4.996, 0.67, 22.589], [6.744, 0.639, 24.542], [5.005, 9.761, 18.875], [3.241, 5.891, 24.54], [10.246, 9.763, 23.083], [8.492, 1.926, 24.179], [3.111, 4.646, 20.872], [8.492, 7.175, 24.176], [1.687, 0.805, 20.494], [1.056, 2.58, 20.06], [3.065, 1.165, 16.044], [4.994, 1.928, 24.172], [4.992, 3.394, 22.783], [6.818, 10.04, 17.887], [6.585, 2.153, 20.974], [10.243, 8.328, 24.611], [3.381, 7.136, 20.509], [8.306, 0.689, 20.516], [6.741, 8.33, 24.598], [4.835, 5.69, 20.428], [4.993, 7.18, 24.167], [8.516, 9.839, 18.888], [6.741, 3.08, 24.607], [9.579, 1.649, 17.519], [1.489, 3.391, 22.783], [10.24, 5.886, 24.546], [8.499, 8.64, 22.786], [10.432, 8.874, 19.049], [10.239, 4.51, 23.076], [10.24, 3.078, 24.604], [6.769, 4.988, 20.857], [10.276, 4.878, 20.972], [8.623, 5.964, 20.45], [3.24, 4.511, 23.076], [10.261, 10.264, 20.808], [3.247, 8.33, 24.597], [3.269, 8.648, 19.119], [10.247, 0.638, 24.555], [10.258, 3.42, 18.62], [1.499, 7.562, 18.988], [3.241, 3.079, 24.603], [3.246, 9.763, 23.072], [8.499, 0.664, 22.598], [4.994, 5.915, 22.59], [10.049, 7.406, 20.408], [1.492, 1.927, 24.175], [3.248, 0.639, 24.54], [3.085, 8.908, 14.725], [3.501, 1.779, 19.948], [6.74, 9.939, 21.007], [6.978, 3.308, 19.274], [6.743, 4.512, 23.077], [8.49, 3.387, 22.783], [1.49, 7.177, 24.175], [8.846, 2.426, 19.817], [6.503, 1.246, 18.851], [8.491, 5.914, 22.594], [1.42, 6.125, 20.406], [3.306, 3.572, 16.864], [3.316, 9.937, 20.942], [1.489, 0.668, 22.594], [1.621, 10.033, 18.937], [6.75, 9.763, 23.072], [5.16, 0.687, 20.452], [1.58, 2.269, 17.779], [9.604, 9.463, 13.684], [8.367, 1.909, 16.627], [1.408, 4.84, 18.862], [10.044, 0.388, 13.626], [10.184, 3.959, 13.749], [8.959, 2.389, 15.263], [1.287, 2.649, 15.3], [2.866, 2.028, 12.972], [7.461, 2.972, 17.232], [6.562, 6.917, 17.948], [10.676, 7.648, 15.746], [3.335, 8.321, 17.131], [1.992, 0.352, 14.11], [6.554, 8.191, 17.015], [10.313, 8.38, 17.038], [4.229, 6.754, 15.355], [1.637, 7.086, 15.746], [7.15, 6.928, 14.812], [9.624, 6.69, 15.302], [5.228, 6.864, 18.752], [2.376, 2.431, 16.462], [3.204, 7.769, 15.708], [7.567, 0.611, 16.355], [8.611, 4.681, 18.95], [6.796, 5.772, 17.016]]}, "run_times": ["melt and quench of 2 cells with the learned potential PET-MAD, 64 runs (170 atoms): 2,454 to 5,757 s each on 4 vCPUs (AMD EPYC, Intel Xeon).", "r²SCAN relaxation, 128 runs (170 atoms): 108 to 1,222 s each on 16 vCPUs (AMD EPYC, Intel Xeon).", "HSE06 single point, 4 runs (170 atoms): 408 to 921 s each on 16 vCPUs (AMD EPYC, Intel Xeon)."]}